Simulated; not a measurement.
{"formula": "CsSbSe2", "space_group": "P2_1/c", "property": "relaxed structure and ground state", "method": {"name": "rev-vdW-DF2", "program": "VASP 6.6.1", "in_general": "The crystal is relaxed with density functional theory in VASP, a plane-wave PAW code, using rev-vdW-DF2, a nonlocal van der Waals functional, with spin. DFT starts from a learned potential's guess (PET-MAD or PET-OMat) where that lies near the starting structure, and from the starting structure too where the guess goes far. A few collinear magnetic orders are tried wherever a moment survives, and the relaxation keeps the starting symmetry unless such an order lowers it. All this is at 0 K, for perfectly ordered crystals, without zero-point energy, spin–orbit coupling or a Hubbard U. VASP gives the energies, forces and stresses, and our own optimiser moves the atoms and the cell, with the stress corrected for the finite cutoff."}, "values": {"volume_Å3_per_atom": 35.4, "density_g_per_cm3": 4.84, "formation_energy_eV_per_atom": -0.727, "band_gap_eV": 1.13, "least_direct_gap_eV": 1.37, "magnetic_order": "none"}, "structure": {"cell": {"a": 7.61, "b": 10.149, "c": 7.512, "beta": 102.52}, "sites": [["Cs", "4e", 0.1623, 0.5598, 0.2863], ["Sb", "4e", 0.4111, 0.1687, 0.3663], ["Se", "4e", 0.171, 0.249, 0.5422], ["Se", "4e", 0.3248, 0.5755, 0.7948]], "relaxed_in": "rev-vdW-DF2", "starting_structure": "a measured one from the Crystallography Open Database", "before_relaxation": {"space_group": "P2_1/c", "cell": {"a": 15.47, "b": 10.161, "c": 7.422, "beta": 102.07}, "sites": [["Cs", "4e", 0.1638, 0.061, 0.2057], ["Cs", "4e", 0.3268, 0.5705, 0.2808], ["Sb", "4e", 0.0443, 0.6689, 0.1373], ["Sb", "4e", 0.4498, 0.1643, 0.3532], ["Se", "4e", 0.0854, 0.0627, 0.7108], ["Se", "4e", 0.1523, 0.7426, 0.9416], ["Se", "4e", 0.3315, 0.2482, 0.0303], ["Se", "4e", 0.4061, 0.5771, 0.8084]]}}, "measured": ["Measured at an unlisted temperature: a = 15.470 Å, b = 10.161 Å, c = 7.422 Å and β = 77.93° (Doklady Akademii Nauk SSSR 252, 872, 1980; COD 1540205). The relaxed volume is 0.7% smaller. The relaxed crystal is more symmetric than the measured one: its cell's shape differs by strains of up to 1.6%, and its atoms are displaced by up to 0.21 Å. The measured crystal has twice as many atoms in its primitive cell."], "notes_on_the_results": {"notes": ["Relaxed CsSbSe₂: space group P2_1/c, 16 atoms in the primitive cell, 35.40 Å³ per atom, 4.84 g/cm³", "The crystal began in space group P2_1/c with 32 atoms in the primitive cell, and ended within 0.03 Å of this higher symmetry.", "Neighbours: Cs has 9 Se at 3.64 to 4.30 Å and 1 Sb at 3.83 Å. Sb has 4 Se at 2.59 to 3.03 Å [SbSe₄, with angles of 87 to 178°]. Se1 has 2 Sb at 2.61 and 2.83 Å (98° apart) and 4 Cs (2 at 3.64, 1 at 3.67 and 1 at 3.69 Å). Se2 has 2 Sb at 2.59 and 3.03 Å (92° apart) and 5 Cs at 3.76 to 4.30 Å.", "DFT ends in this structure both from the starting structure and from a learned potential's guess.", "Formation energy: −0.727 eV per atom, from bcc Cs (space group Im-3m), rhombohedral Sb (space group R-3m) and trigonal Se (space group P3_121).", "Magnetism: no moments survive from a start with parallel spins.", "Band gap (rev-vdW-DF2): 1.13 eV, indirect, from a point near k = (0, 0, 0.38) to the zone-boundary point k = (0.5, 0, 0). The least direct gap is 1.37 eV, at the zone-boundary point k = (0.5, 0, 0). Here k is in the reciprocal axes of the conventional cell."]}, "run_times": {"this_calculation": ["The learned potential PET-MAD, first guess at the structure, which DFT may not use (32 atoms): 12 s on 4 vCPUs (AMD EPYC).", "VASP, rev-vdW-DF2 single point, 3 runs (spin-polarised, light settings): from 99 s (16 atoms, 8 k-points) to 6.7 min (32 atoms, 4 k-points) on 32 vCPUs, summing to 13 min.", "The learned potential PET-OMat, finite-difference Hessian to precondition DFT's relaxation, 6 runs: from 11 s to 19 s (both of those: 32 atoms) on 4 vCPUs (AMD EPYC), summing to 81 s.", "VASP, rev-vdW-DF2 relaxation, 6 runs: from 3.4 min (16 atoms, 8 k-points, 3 steps) to 27 min (32 atoms, 4 k-points, 8 steps) on 32 vCPUs, summing to 79 min.", "VASP, rev-vdW-DF2 single point with band energies (16 atoms, 16 k-points, bands at 99 k-points): 5.8 min on 32 vCPUs (AMD EPYC).", "Together these used 52 vCPU-hours."]}}